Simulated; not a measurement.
{"formula": "Co5(TeO3)4Cl2", "space_group": "C2/c", "property": "band gap", "method": {"name": "HSE06, without phonons or spin–orbit coupling, but for the values that name the coupling", "program": "dft", "known_error": "In our tests on 44 magnetic insulators of 3d metals, HSE06 missed the measured gap, mostly an edge of absorption, by 0.7 eV on average, and was usually too wide."}, "notes": ["Excitations within a partly filled d shell can absorb light far below this gap.", "That is with the moments along c, and is only an estimate, since a magnet's band edges may be other states in the two methods.", "The remaining notes are on the crystal's structure and ground state.", "r²SCAN+U+rVV10 can choose the wrong magnetic order, or give one to a crystal that really has none."], "structure": {"cell": {"a": 19.379, "b": 5.252, "c": 16.305, "beta": 124.72}, "sites": [["Co", "4e", 0, 0.2317, 0.25], ["Co", "8f", 0.0076, 0.2216, 0.6168], ["Co", "8f", 0.0925, 0.2173, 0.4748], ["Te", "8f", 0.1307, 0.3143, 0.1424], ["Te", "8f", 0.1504, 0.294, 0.8777], ["Cl", "8f", 0.2422, 0.3217, 0.5979], ["O", "8f", 0.0432, 0.1621, 0.1453], ["O", "8f", 0.0658, 0.49, 0.3677], ["O", "8f", 0.0726, 0.3909, 0.5694], ["O", "8f", 0.0795, 0.0162, 0.8563], ["O", "8f", 0.1006, 0.1422, 0.0241], ["O", "8f", 0.1176, 0.3418, 0.7482]], "relaxed_in": "r²SCAN+U+rVV10 (U = 2.3 eV on Co)", "starting_structure": "a calculated one from the Materials Project"}, "values": {"band_gap_eV": 4.08, "gap_type": "direct", "valence_top_at": "Γ", "conduction_bottom_at": "Γ", "least_direct_gap_eV": 4.08, "band_gap_with_spin_orbit_eV": 4.06, "sizes_of_the_largest_moments_within_atomic_spheres_μB": {"Co": 2.6}}, "ground_state": {"method": "r²SCAN+U+rVV10", "program": "dft", "energy_above_hull_meV_per_atom": 4, "band_gap_eV": 3.2, "band_gap_with_spin_orbit_eV": 3.19, "magnetic_order": "antiferromagnetic"}, "notes_on_the_results": {"notes": ["The gap with spin–orbit coupling is HSE06's, less the 0.02 eV that the coupling takes from the gap in r²SCAN+U+rVV10 on this structure."]}, "run_times": {"this_property": ["HSE06 single point with band energies (46 atoms, 10 k-points, bands at 6 k-points, spin-polarised): 3.0 min on 32 vCPUs (AMD EPYC)."]}}